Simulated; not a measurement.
{"subject": "A step of wet etching: the Y–O bond of Y(OH)₂(H₂O)–OSi(OH)₃, attacked in water by HF, with 3 further water molecules", "context": "The cluster is a free molecule that stands for one site of a silicate of Y, with no lattice to hold it. A metal starts with at most four neighbours here, fewer than it has in many solids, and so may react far more easily than its film. Its levels include its uptake of water, which is taken to be fast, so they aren't like for like with a nonmetal's. It can take up only the case's own few waters, which it shares with any second metal, so it may still have too few. The etchant is met in dilute HF. Clusters and etchants are crossed systematically, so this needn't be a workable etch, and one step's rate isn't a film's etch rate.", "cluster_smiles": "O[Si](O)(O)[O:2][Y:1]([OH])([OH])<-[OH2]", "etchant_smiles": "[FH:3]", "numbered_atoms": "1 is the centre, 2 leaves it, and 3 or an atom like it attacks. Protons on N, O, S and halogens are free to move, so the names are of the starting forms.", "total_charge": 0, "method": {"search": "A learned potential (OrbMol-v2), with a correction for the solvent that we fitted to DFT, searched at random for the complexes, intermediates and saddles, with protons passing directly or by way of the other molecules. It kept only paths on which the named etchant breaks the named bond, though a water may bind the centre too, and which leave the cluster's other bonds whole. So an attack by another of the molecules, on another bond or on a capping group may be faster. It also left out structures with a further bridge to a metal, which can be much lower. Most of that search ran on a quicker network that we taught to copy the potential, which then refined the lowest. A second search tried more of the waters on each metal, and other ways of sharing them and their protons, at the minima and saddles of the likelier paths, and a third did so again at those that then seemed to decide the barrier. DFT converged those that seemed clearly lower, and ωB97M-V chose among them. B3LYP-D4 binds each of a metal's ligands about 10 kJ/mol more weakly than ωB97M-V. That, and its liking for H₃O⁺, were then allowed for in choosing those forms, the paths and the side wells. All structures are closed shells, so no path by way of radicals, or of the solid's own electrons and holes, was searched.", "structures_and_vibrations": "B3LYP-D4 in PySCF, in a C-PCM continuum of water with SMD's radii (but at least 2 Å for metals), then converged the lowest candidates, followed each saddle downhill to both its ends by relaxations in short steps, and gave the vibrations, by differences of its forces. Its basis is def2-SVP on H to F, and def2-TZVP on heavier atoms without the main groups' f functions, with diffuse functions on N, chalcogens and halogens. Every structure, vibration and energy here is from DFT or beyond. ", "energies": "Final energies are single points by PySCF, in the def2-TZVPD basis with density fitting, in SMD's continuum of water at 25 °C, with SMD18's radii for Br and I and at least 2 Å for each metal. Elements past Kr have def2's scalar-relativistic core potentials, and there is no other relativity, no spin–orbit coupling and no counterpoise correction. The second continuum is C-PCM, with 1.2 times the van der Waals radii (1.32 Å for H, and at least 2.4 Å for metals) and no surface tensions. The values in a vacuum are on the same structures. There most ions with two or more negative charges don't bind their last electrons, which only the basis holds in. CCSD(T) is a composite estimate of its basis limit in a vacuum, with ωB97M-V's solvation energy added: Hartree–Fock in quadruple zeta, MP2's correlation extrapolated from triple and quadruple zeta (both by PySCF), and Psi4's DLPNO-CCSD(T) less its local MP2 in triple zeta, with its normal cut-offs, but for a tight one on pairs and looser ones on triples. The bases are jun-cc-pV(n+d)Z for H, B to F and Al to Cl, cc-pwCVnZ for the d block, and aug-cc-pwCVnZ less its highest diffuse shell for the heavier p block, with core potentials from Cu on. The d block's outer cores and the heavier p block's d shells are correlated, and other cores are frozen. On 14 small reactions of ours, the local approximation was 0.014 eV (0.6% of their mean size) from canonical CCSD(T) on average, and at most 0.04 eV (3%), and bound every complex a little too weakly.", "charges_and_bond_orders": "Charges, Wiberg's bond orders (both in intrinsic atomic orbitals) and frontier levels are ωB97M-V's in SMD. Atoms are numbered by their lines in that point's own structure, and angles are in degrees.", "free_energies": "A free energy adds to each method's energy the zero-point and thermal terms of a rigid rotor and harmonic oscillator, with Grimme's free-rotor entropy for soft modes, at 1 mol/L. Each state is the lowest arrangement that was found for it, with no symmetry number or entropy of conformers, so values are for one bond. Changes of conformer and of hydrogen bonds, the moves of protons away from an intermediate's centre or within the reactants' and products' complexes, and a metal's uptake of water are all taken to be fast.", "barriers_and_rates": "The barrier is the largest rise in free energy along the path, from the separate reactants, their complex, or any intermediate that is reached before that rise's top. B3LYP-D4, with estimated thermal terms, judges which minima off the path are so reached. But where such a minimum seemed deep enough to raise the barrier, and its way in lay within about 30 kJ/mol of that top, ωB97M-V at 25 °C settles it for all methods. Every method's barrier is along the path that is lowest by ωB97M-V, which needn't be its own lowest. Rates are Eyring's, with no tunnelling or recrossing. The continuum is that of pure water at 25 °C at every temperature, which is a rough stand-in for a hot or concentrated bath, and its own entropy is counted in the energy. Bringing molecules together costs a gas's entropy here, so a barrier from the separate reactants probably grows too fast with temperature, by roughly 15 kJ/mol in 100 K, and these rates give no reliable activation energy."}, "known_errors": "These calculations missed their check against measurements, in every method. On 31 measured rates of molecules in water, ωB97M-V's barriers are 13 kJ/mol (17%) off on average, which is over a hundredfold in rate. It orders 49 of 53 clearly different pairs of molecules' rates rightly, but its differences are about as far off as the measured ones are large. Against 19 etch rates of Si, Ge and their compounds, each taken as one site's barrier, it's 27 kJ/mol (30%) off, and orders only 16 of 21 clear pairs rightly, so it doesn't predict selectivities. Its 22 activation energies are 30 kJ/mol (51%) too low on average. No molecule tested an oxidation, fluoride's attack on Si, or any bond of Si or Ge but Si–O, and nothing tested HfO₂, ZrO₂, a low-k film or any III–V compound but AlN. For metals, ωB97M-V's barriers are 15 kJ/mol (29%) too low on average for eight exchanges on dissolved Al and Ga. Against nine etch rates of metals' oxides they are 44 (54%) too low, and order only 8 of 14 clear pairs rightly. In our own tests, three new searches in place of the one, with an earlier and less thorough way of following them up, moved 102 barriers by 4 kJ/mol (6%) on average, 13 of them by over 10, and by at most 26. Converging and vibrating the structures again in a triple-zeta basis on every atom moved 21 smaller cases' barriers by 1.2 kJ/mol (1.4%) on average, and by at most 4. The forces leave out the grid's response. Adding it, on a finer grid, moved 34 structures' free energies by 0.3 kJ/mol on average (0.4% of a typical barrier), and by at most 3.", "separate_reactants": {"about": "The zero of every level is the cluster alone at 1 mol/L, and the etchant together with its waters at 1 mol/L, each in the continuum. Its metal has taken up no more water there, so the other levels include any that it then binds.", "cluster": {"centre": "Y6", "centre's_charge": 1.64, "centre's_neighbours": [{"atoms": "Y6–O5", "group": "O(Si), which leaves", "length_ang": 2.156, "bond_order": 0.63, "charge": -1.03, "hydrogen_bonds_accepted": 0}, {"atoms": "Y6–O7", "group": "OH", "length_ang": 2.164, "bond_order": 0.64, "charge": -0.92, "hydrogen_bonds_accepted": 1, "angle_from_the_leaving_atom": 92}, {"atoms": "Y6–O8", "group": "OH", "length_ang": 2.121, "bond_order": 0.77, "charge": -0.94, "hydrogen_bonds_accepted": 0, "angle_from_the_leaving_atom": 112}, {"atoms": "Y6–O9", "group": "OH₂", "length_ang": 2.366, "bond_order": 0.33, "charge": -0.7, "hydrogen_bonds_accepted": 0, "angle_from_the_leaving_atom": 115}], "highest_filled_eV": -10.566, "lowest_empty_eV": 0.45}, "etchant_with_its_waters": {"molecules": "HF + 3 H₂O", "highest_filled_eV": -11.694}}, "mechanism": "binding first: the metal takes a new group, beside its waters or in place of one, and the bond breaks afterwards", "lowest_path_found": [{"point": "the reactants' complex", "molecules": "SiYH₁₂O₉⁺ + F⁻ + H₂O", "free_energy_at_25_C_kJ_per_mol": {"ωB97M-V": -78.4, "PBE0-D3(BJ)": -65.6, "r²SCAN-D4": -75.8, "LC-ωPBE-D3(BJ)": -72.1, "ωB97M-V in C-PCM": -109.9}, "energy_without_thermal_terms_by_ωB97M-V_kJ_per_mol": -153.1, "centre": "Y6", "centre's_charge": 1.41, "centre's_neighbours": [{"atoms": "Y6–O5", "group": "O(Si), which leaves", "length_ang": 2.179, "bond_order": 0.6, "charge": -1.01, "hydrogen_bonds_accepted": 0}, {"atoms": "Y6–O7", "group": "OH₂", "length_ang": 2.383, "bond_order": 0.32, "charge": -0.72, "hydrogen_bonds_accepted": 0, "angle_from_the_leaving_atom": 91}, {"atoms": "Y6–O8", "group": "OH", "length_ang": 2.105, "bond_order": 0.85, "charge": -0.89, "hydrogen_bonds_accepted": 0, "angle_from_the_leaving_atom": 103}, {"atoms": "Y6–O9", "group": "OH₂", "length_ang": 2.424, "bond_order": 0.29, "charge": -0.7, "hydrogen_bonds_accepted": 0, "angle_from_the_leaving_atom": 166}, {"atoms": "Y6–O11", "group": "OH₂", "length_ang": 2.43, "bond_order": 0.27, "charge": -0.76, "hydrogen_bonds_accepted": 0, "angle_from_the_leaving_atom": 89}, {"atoms": "Y6–O13", "group": "OH₂", "length_ang": 2.376, "bond_order": 0.33, "charge": -0.73, "hydrogen_bonds_accepted": 0, "angle_from_the_leaving_atom": 87}]}, {"point": "saddle 1", "what": "Between the two ends of its descents, Y6–F10 forms.", "unstable_mode_per_cm": "92i", "that_mode_mostly_changes": ["Y6–F10"], "free_energy_at_25_C_kJ_per_mol": {"ωB97M-V": -65.2, "PBE0-D3(BJ)": -49.0, "r²SCAN-D4": -62.4, "LC-ωPBE-D3(BJ)": -56.4, "ωB97M-V in C-PCM": -99.7}, "energy_without_thermal_terms_by_ωB97M-V_kJ_per_mol": -139.2, "centre": "Y6", "centre's_charge": 1.42, "centre's_neighbours": [{"atoms": "Y6–O5", "group": "O(Si), which leaves", "length_ang": 2.181, "bond_order": 0.6, "charge": -1.01, "hydrogen_bonds_accepted": 0}, {"atoms": "Y6–O7", "group": "OH₂", "length_ang": 2.414, "bond_order": 0.3, "charge": -0.73, "hydrogen_bonds_accepted": 0, "angle_from_the_leaving_atom": 91}, {"atoms": "Y6–O8", "group": "OH", "length_ang": 2.137, "bond_order": 0.77, "charge": -0.92, "hydrogen_bonds_accepted": 0, "angle_from_the_leaving_atom": 104}, {"atoms": "Y6–O9", "group": "OH₂", "length_ang": 2.441, "bond_order": 0.27, "charge": -0.76, "hydrogen_bonds_accepted": 0, "angle_from_the_leaving_atom": 95}, {"atoms": "Y6–F10", "group": "F", "length_ang": 2.873, "bond_order": 0.12, "charge": -0.69, "hydrogen_bonds_accepted": 3, "angle_from_the_leaving_atom": 78}, {"atoms": "Y6–O12", "group": "OH₂", "length_ang": 2.405, "bond_order": 0.32, "charge": -0.71, "hydrogen_bonds_accepted": 0, "angle_from_the_leaving_atom": 88}, {"atoms": "Y6–O13", "group": "OH₂", "length_ang": 2.424, "bond_order": 0.29, "charge": -0.7, "hydrogen_bonds_accepted": 0, "angle_from_the_leaving_atom": 164}]}, {"point": "intermediate 1", "what": "an intermediate with the bond whole, and a new group other than water on the metal", "molecules": "SiYH₁₀O₈F + 2 H₂O", "free_energy_at_25_C_kJ_per_mol": {"ωB97M-V": -97.9, "PBE0-D3(BJ)": -86.0, "r²SCAN-D4": -94.5, "LC-ωPBE-D3(BJ)": -91.2, "ωB97M-V in C-PCM": -139.7}, "energy_without_thermal_terms_by_ωB97M-V_kJ_per_mol": -171.5, "centre": "Y6", "centre's_charge": 1.44, "centre's_neighbours": [{"atoms": "Y6–O5", "group": "O(Si), which leaves", "length_ang": 2.182, "bond_order": 0.6, "charge": -1.01, "hydrogen_bonds_accepted": 0}, {"atoms": "Y6–O7", "group": "OH₂", "length_ang": 2.444, "bond_order": 0.28, "charge": -0.7, "hydrogen_bonds_accepted": 0, "angle_from_the_leaving_atom": 166}, {"atoms": "Y6–O8", "group": "OH", "length_ang": 2.21, "bond_order": 0.58, "charge": -0.91, "hydrogen_bonds_accepted": 1, "angle_from_the_leaving_atom": 94}, {"atoms": "Y6–O9", "group": "OH₂", "length_ang": 2.441, "bond_order": 0.27, "charge": -0.75, "hydrogen_bonds_accepted": 0, "angle_from_the_leaving_atom": 90}, {"atoms": "Y6–F10", "group": "F", "length_ang": 2.119, "bond_order": 0.61, "charge": -0.64, "hydrogen_bonds_accepted": 0, "angle_from_the_leaving_atom": 103}, {"atoms": "Y6–O11", "group": "OH₂", "length_ang": 2.433, "bond_order": 0.28, "charge": -0.73, "hydrogen_bonds_accepted": 0, "angle_from_the_leaving_atom": 87}]}, {"point": "saddle 2", "what": "Between the two ends of its descents, Y6–O5 breaks.", "unstable_mode_per_cm": "87i", "that_mode_mostly_changes": ["O5–Y6"], "free_energy_at_25_C_kJ_per_mol": {"ωB97M-V": -61.7, "PBE0-D3(BJ)": -53.0, "r²SCAN-D4": -65.3, "LC-ωPBE-D3(BJ)": -58.9, "ωB97M-V in C-PCM": -99.7}, "energy_without_thermal_terms_by_ωB97M-V_kJ_per_mol": -135.2, "centre": "Y6", "centre's_charge": 1.49, "centre's_neighbours": [{"atoms": "Y6–O5", "group": "O(Si), which leaves", "length_ang": 3.193, "bond_order": 0.08, "charge": -1.05, "hydrogen_bonds_accepted": 2}, {"atoms": "Y6–O7", "group": "OH₂", "length_ang": 2.399, "bond_order": 0.32, "charge": -0.71, "hydrogen_bonds_accepted": 0, "angle_from_the_leaving_atom": 70}, {"atoms": "Y6–O8", "group": "OH₂", "length_ang": 2.404, "bond_order": 0.3, "charge": -0.76, "hydrogen_bonds_accepted": 0, "angle_from_the_leaving_atom": 51}, {"atoms": "Y6–O9", "group": "OH", "length_ang": 2.192, "bond_order": 0.6, "charge": -0.9, "hydrogen_bonds_accepted": 1, "angle_from_the_leaving_atom": 78}, {"atoms": "Y6–F10", "group": "F", "length_ang": 2.1, "bond_order": 0.64, "charge": -0.63, "hydrogen_bonds_accepted": 0, "angle_from_the_leaving_atom": 155}, {"atoms": "Y6–O11", "group": "OH₂", "length_ang": 2.399, "bond_order": 0.31, "charge": -0.73, "hydrogen_bonds_accepted": 0, "angle_from_the_leaving_atom": 79}, {"atoms": "Y6–O12", "group": "OH₂", "length_ang": 2.4, "bond_order": 0.32, "charge": -0.69, "hydrogen_bonds_accepted": 0, "angle_from_the_leaving_atom": 127}]}, {"point": "the products' complex", "molecules": "YH₈O₅F + SiH₄O₄ + H₂O", "free_energy_at_25_C_kJ_per_mol": {"ωB97M-V": -81.7, "PBE0-D3(BJ)": -74.9, "r²SCAN-D4": -84.0, "LC-ωPBE-D3(BJ)": -79.8, "ωB97M-V in C-PCM": -119.6}, "energy_without_thermal_terms_by_ωB97M-V_kJ_per_mol": -145.0, "centre": "Y6", "centre's_charge": 1.48, "centre's_neighbours": [{"atoms": "Y6–O5", "group": "OH(Si), which leaves", "length_ang": 4.126, "bond_order": 0, "charge": -0.97, "hydrogen_bonds_accepted": 0}, {"atoms": "Y6–O7", "group": "OH₂", "length_ang": 2.434, "bond_order": 0.28, "charge": -0.73, "hydrogen_bonds_accepted": 0}, {"atoms": "Y6–O8", "group": "OH", "length_ang": 2.238, "bond_order": 0.51, "charge": -0.85, "hydrogen_bonds_accepted": 2}, {"atoms": "Y6–O9", "group": "OH₂", "length_ang": 2.424, "bond_order": 0.28, "charge": -0.73, "hydrogen_bonds_accepted": 0}, {"atoms": "Y6–F10", "group": "F", "length_ang": 2.113, "bond_order": 0.61, "charge": -0.64, "hydrogen_bonds_accepted": 0}, {"atoms": "Y6–O11", "group": "OH", "length_ang": 2.204, "bond_order": 0.58, "charge": -0.88, "hydrogen_bonds_accepted": 1}, {"atoms": "Y6–O12", "group": "OH₂", "length_ang": 2.43, "bond_order": 0.29, "charge": -0.7, "hydrogen_bonds_accepted": 0}]}], "barrier": {"at_25_C_kJ_per_mol": {"ωB97M-V": 36.2, "PBE0-D3(BJ)": 33.0, "r²SCAN-D4": 29.2, "LC-ωPBE-D3(BJ)": 32.4, "ωB97M-V in C-PCM": 40.0}, "range_over_the_methods_kJ_per_mol": 10.8, "that_range_as_percent_of_ωB97M-V's_barrier": 30, "by_ωB97M-V_it_runs": "from intermediate 1 to saddle 2", "its_parts_by_ωB97M-V_kJ_per_mol": {"energy_in_a_vacuum": 28.4, "the_continuum": 7.8, "zero_point_energy": -3.4, "thermal_enthalpy": -3.2, "minus_T_times_entropy": 6.5}, "the_same_rise_by_the_structures'_B3LYP-D4_kJ_per_mol": 35.2}, "rates": [{"celsius": 25, "barrier_by_ωB97M-V_kJ_per_mol": 36.2, "log10_of_the_rate_per_second_with_1_mol_per_L_of_etchant": {"ωB97M-V": 6.5, "PBE0-D3(BJ)": 7.0, "r²SCAN-D4": 7.7, "LC-ωPBE-D3(BJ)": 7.1, "ωB97M-V in C-PCM": 5.8}}, {"celsius": 80, "barrier_by_ωB97M-V_kJ_per_mol": 37.3, "log10_of_the_rate_per_second_with_1_mol_per_L_of_etchant": {"ωB97M-V": 7.3, "PBE0-D3(BJ)": 7.8, "r²SCAN-D4": 8.4, "LC-ωPBE-D3(BJ)": 7.9, "ωB97M-V in C-PCM": 6.8}}], "net_reaction": {"about": "That bond's reaction with the neutral reagent, between separate molecules in the continuum with no explicit water, each at 1 mol/L but for water, which is pure. Against eight measured equilibria, ωB97M-V's net reactions are 28 kJ/mol (109%) too favourable for the four in which HF replaces a borate's OH, and 6 (47%) off on average for the rest. Against the NBS tables (Wagman et al., J. Phys. Chem. Ref. Data 11, Suppl. 2, 1982), ωB97M-V in SMD hydrates a lone HF 14 kJ/mol (43%) too weakly, and a water 4 kJ/mol (16%) too strongly, which by itself makes the side with HF too high.", "smiles": "F + O[Si](O)(O)[O][Y]([OH])([OH])<-[OH2] >> O[Si](O)(O)O + [OH][Y]([OH])(<-[OH2])[F]", "free_energy_at_25_C_kJ_per_mol": {"ωB97M-V": -46.4, "PBE0-D3(BJ)": -44.0, "r²SCAN-D4": -46.4, "LC-ωPBE-D3(BJ)": -48.2, "CCSD(T)": -43.1, "ωB97M-V in C-PCM": -47.7}, "energy_without_thermal_terms_by_ωB97M-V_kJ_per_mol": -28.9}, "other_saddles_or_held_points": {"about": "These are the structures' own B3LYP-D4 energies, with no thermal terms, above the reactants' complex. None is on the paths above.", "list": [{"between": ["the products' complex", "an intermediate with the bond whole, and a new group other than water on the metal"], "is_a_saddle": true, "energy_kJ_per_mol": 20.9, "changing_bonds_ang": ["O–Y 3.42"]}, {"between": ["intermediate 1", "an intermediate with the bond whole, and a new group other than water on the metal"], "is_a_saddle": true, "energy_kJ_per_mol": 21.2, "changing_bonds_ang": ["O–H 1.03", "O–H 1.20", "O–H 1.55", "O–H 1.23"]}]}, "starts_in_the_search": 33986, "series": ["M(OH)₂(H₂O)–OSi(OH)₃, in which what changes is the element M", "Y(OH)₂(H₂O)–OSi(OH)₃ with each etchant"], "structures_ang": {"the separate cluster": ["O -0.874 2.195 -2.279", "Si -0.771 1.731 -0.690", "O -1.971 2.596 0.047", "O 0.621 2.290 -0.016", "O -0.886 0.142 -0.515", "Y 0.394 -1.366 0.345", "O 1.847 0.118 0.954", "O 1.223 -2.651 -1.124", "O -0.563 -2.593 2.127", "H -0.353 1.686 -2.916", "H -2.862 2.522 -0.324", "H 1.253 -2.605 -2.089", "H 2.797 0.045 0.791", "H 1.184 1.559 0.376", "H -0.768 -2.172 2.978", "H -0.272 -3.496 2.335"], "the reactants' complex": ["O -1.938 -2.316 0.448", "Si -2.307 -0.831 -0.133", "O -3.911 -0.695 0.261", "O -2.195 -0.821 -1.806", "O -1.384 0.353 0.388", "Y 0.619 1.063 0.867", "O 0.816 2.073 -1.283", "O 0.260 2.818 1.970", "O 3.007 1.330 1.179", "F 0.542 -2.695 1.023", "O 1.526 -0.775 -0.439", "O 0.223 -0.079 -2.789", "O 0.676 -0.646 2.516", "H -0.976 -2.496 0.662", "H -4.376 0.086 -0.072", "H -2.685 -1.503 -2.289", "H 0.581 1.407 -1.982", "H 0.197 3.646 2.455", "H 3.357 1.823 1.938", "H 3.609 0.580 1.050", "H 0.282 2.862 -1.461", "H 1.157 -0.740 -1.348", "H 1.192 -1.612 -0.013", "H -0.695 -0.371 -2.557", "H 0.341 -0.248 -3.736", "H 0.645 -1.536 2.037", "H 1.438 -0.679 3.115"], "saddle 1": ["O -1.286 1.564 -2.141", "Si -0.060 2.112 -1.201", "O -0.669 2.952 0.113", "O 0.711 3.204 -2.177", "O 0.852 0.947 -0.618", "Y 0.784 -1.136 0.023", "O 0.844 -1.881 -2.273", "O 2.843 -1.655 0.266", "O -1.522 -1.032 0.818", "F -1.462 -0.977 -1.761", "O -1.222 1.321 2.228", "O 0.903 -0.372 2.300", "O 0.123 -3.440 0.385", "H -1.433 0.577 -2.051", "H -1.275 3.688 -0.064", "H -1.728 1.745 2.937", "H 1.399 -1.379 -2.889", "H 3.381 -1.859 1.041", "H -1.884 -0.930 -0.095", "H -1.665 -0.182 1.293", "H -0.094 -1.580 -2.423", "H -1.070 2.009 1.534", "H 0.215 0.325 2.451", "H 1.749 0.014 2.574", "H 1.400 3.750 -1.771", "H -0.622 -3.654 0.969", "H 0.787 -4.132 0.532"], "intermediate 1": ["O -0.965 0.455 -3.904", "Si -0.205 0.475 -2.433", "O 0.248 2.037 -2.184", "O 1.140 -0.480 -2.686", "O -1.034 -0.151 -1.232", "Y -1.309 -0.489 0.906", "O -1.071 -1.080 3.266", "O -1.709 1.638 1.355", "O 1.035 0.075 1.288", "F -3.225 -1.387 0.998", "O -0.234 -2.646 0.570", "O 2.098 -1.745 -0.486", "O 0.510 2.645 0.444", "H -1.706 1.066 -4.026", "H 0.373 2.318 -1.242", "H 1.773 -0.195 -3.362", "H -0.331 -0.693 3.761", "H -1.993 1.952 2.224", "H 1.141 1.011 1.006", "H 1.606 -0.470 0.700", "H -1.842 -1.007 3.851", "H -0.122 -3.233 1.334", "H 0.671 -2.502 0.197", "H 2.957 -2.174 -0.612", "H 1.851 -1.336 -1.354", "H 0.730 3.529 0.770", "H -0.387 2.388 0.849"], "saddle 2": ["O -0.876 2.583 -1.219", "Si -1.823 1.670 -0.243", "O -1.499 2.029 1.367", "O -3.344 2.213 -0.602", "O -1.571 0.107 -0.371", "Y 1.562 -0.449 -0.111", "O 0.753 0.610 1.884", "O 0.048 -1.122 -1.853", "O 1.509 1.505 -1.102", "F 3.405 -0.486 0.895", "O 0.674 -2.411 0.948", "O 2.943 -1.629 -1.680", "O -1.862 -1.790 1.368", "H 0.076 2.236 -1.233", "H -1.536 2.959 1.637", "H -4.079 1.829 -0.102", "H -0.060 1.174 1.811", "H -0.165 -2.063 -1.938", "H -2.513 -2.413 1.013", "H 2.134 2.177 -0.796", "H -1.827 -1.023 0.705", "H -0.300 -2.285 1.161", "H 1.098 -2.684 1.776", "H 3.908 -1.527 -1.660", "H 2.695 -1.682 -2.617", "H -0.754 -0.672 -1.400", "H 1.405 1.144 2.364"], "the products' complex": ["O 0.202 1.496 2.290", "Si 1.812 1.166 2.004", "O 2.767 2.019 3.030", "O 2.066 1.629 0.471", "O 2.139 -0.388 2.316", "Y -0.359 -1.439 -0.794", "O -1.778 -0.471 -2.518", "O 1.212 0.044 -1.380", "O -1.439 0.356 0.424", "F 0.124 -3.086 -2.028", "O 0.610 -2.026 1.096", "O -2.415 -2.569 -0.160", "O -0.203 1.675 -2.938", "H -0.144 1.298 3.175", "H 2.738 2.986 2.992", "H 1.737 1.010 -0.275", "H -1.379 0.407 -2.760", "H 1.984 -0.288 -1.860", "H -1.828 1.059 -0.119", "H -0.901 0.814 1.117", "H 0.412 1.147 -2.346", "H 0.221 -2.670 1.703", "H 1.532 -1.083 1.850", "H -2.830 -3.198 -0.771", "H -3.143 -2.059 0.228", "H -0.426 2.471 -2.433", "H -2.711 -0.301 -2.314"]}, "run_times": ["search by a learned potential (OrbMol-v2) plus a model of solvation, 3 runs (27 atoms): 532 to 558 s each on 32 vCPUs (AMD EPYC).", "convergence of saddles, with the descents to their ends, by B3LYP-D4 in C-PCM water, in PySCF, 13 runs (27 atoms): 348 to 1,340 s each on 16 vCPUs (AMD EPYC).", "relaxation of the lowest candidates by B3LYP-D4 in C-PCM water, in PySCF, 5 runs (27 atoms): 408 to 889 s each on 16 vCPUs (AMD EPYC).", "search by a learned potential (OrbMol-v2) plus a model of solvation, 5 runs (11 to 27 atoms): 125 to 1,830 s each on 16 vCPUs (AMD EPYC, Intel Xeon).", "vibrations by B3LYP-D4 in C-PCM water, in PySCF, 6 runs (27 atoms): 493 to 961 s each on 32 vCPUs (AMD EPYC, Intel Xeon).", "def2-TZVPD single points in PySCF, in four functionals in SMD water, and in ωB97M-V also in C-PCM and a vacuum, 11 runs (27 atoms): 605 to 941 s each on 8 vCPUs (AMD EPYC, Intel Xeon).", "relaxation of the lowest candidates by B3LYP-D4 in C-PCM water, in PySCF (16 atoms): 356 s on 8 vCPUs (AMD EPYC).", "vibrations by B3LYP-D4 in C-PCM water, in PySCF (16 atoms): 320 s on 16 vCPUs (AMD EPYC).", "relaxation of the lowest candidates by B3LYP-D4 in C-PCM water, in PySCF, 8 runs (2 to 11 atoms): 12 to 180 s each on 4 vCPUs (AMD EPYC, Intel Xeon).", "vibrations by B3LYP-D4 in C-PCM water, in PySCF, 5 runs (2 to 11 atoms): 7 to 130 s each on 4 vCPUs (AMD EPYC, Intel Xeon).", "def2-TZVPD single points in PySCF, in four functionals in SMD water, and in ωB97M-V also in C-PCM and a vacuum, 6 runs (2 to 16 atoms): 11 to 508 s each on 4 vCPUs (AMD EPYC, Intel Xeon).", "search by a learned potential (OrbMol-v2) plus a model of solvation, 3 runs (2 to 9 atoms): 11 to 228 s each on 4 vCPUs (AMD EPYC)."]}